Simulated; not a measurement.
{"formula": "Sr3Si4P6", "space_group": "P2_1/m", "property": "large polarons", "method": {"name": "r²SCAN, by Fröhlich's model and Feynman's solution of it, from the band masses, the Born charges and the vibrations at Γ", "program": "dft", "known_error": "In our tests on six simple semiconductors and halides, the electrons' coupling lay within 20% of the value that follows from measurements in five (listed by Devreese, arXiv:cond-mat/0004497) and was half of it in CuCl (whose measured phonon we took from memory), and holes, edges of d or f bands and compounds of Pb, Bi or Po weren't tested."}, "notes": ["Masses are in electron masses, at the polar phonons' energy from each band edge, and α is the Fröhlich coupling. The model leaves out short-range forces, which can trap a carrier whatever its α.", "Here k is in the reciprocal vectors of the cell that is given."], "caution": "Some of these results are doubtful; see the notes after them.", "structure": {"cell": {"a": 7.423, "b": 7.205, "c": 11.153, "beta": 99.62}, "sites": [["Sr", "2e", 0.0025, 0.25, 0.0119], ["Sr", "2e", 0.4143, 0.25, 0.6546], ["Sr", "2e", 0.9087, 0.25, 0.6413], ["Si", "2e", 0.3217, 0.25, 0.3054], ["Si", "2e", 0.8312, 0.25, 0.3061], ["Si", "4f", 0.4765, 0.5773, 0.9067], ["P", "2e", 0.1083, 0.25, 0.428], ["P", "2e", 0.6049, 0.25, 0.4237], ["P", "4f", 0.1957, 0.0011, 0.8151], ["P", "4f", 0.2879, 0.5009, 0.1842]], "relaxed_in": "r²SCAN", "starting_structure": "a guess, made by putting other elements into another crystal's structure, and relaxing or resizing it with learned potentials"}, "values": {"electron_frohlich_coupling": null, "electron_polaron_binding_meV": null, "electron_polaron_mass_m_e": null, "hole_frohlich_coupling": null, "hole_polaron_binding_meV": null, "hole_polaron_mass_m_e": null, "mean_longitudinal_polar_phonon_meV": null}, "ground_state": {"method": "r²SCAN", "program": "dft", "energy_above_hull_meV_per_atom": 3, "magnetic_order": "none"}, "notes_on_the_results": {"notes": ["A vibration at Γ is imaginary, at 75i cm⁻¹, so the crystal would distort. That vibration's kinetic energy is 70% P and 23% Sr.", "ε∞ is 8.44. What follows is for the undistorted crystal, and leaves out any vibration that stays imaginary with the long wave's own field. By the others, 1/ε∞ − 1/ε₀, as a mean over directions, is 0.0468. The longitudinal polar modes that screen most lie between 16 and 63 meV. One mean stands for them only roughly. Of all this, only ε∞ counts as a value.", "Electrons, at the zone-boundary point k = (0, 0, 0.5): the conductivity mass is 0.47, and α uses ⟨√m⟩² = 0.79. Summed over the polar modes, α is 0.97, and with a mean phonon of 28 meV the length √(ħ/2mω) is 13.0 Å. The polaron is bound by 27.8 meV, and its mass is 0.63. With the band's anisotropy, the coupling is taken to add to the polaron's mass as α = 1.65 would in a round band. By direction and band, the masses run from about 0.16 to 5.9 or more, so one mass stands for them only roughly. None of these numbers for the electrons counts as a value, since the crystal would distort.", "Holes, at the zone-boundary point k = (0, 0, 0.5): the conductivity mass is 0.60, and α uses ⟨√m⟩² = 0.62. Summed over the polar modes, α is 0.83, and with a mean phonon of 29 meV the length √(ħ/2mω) is 14.5 Å. The polaron is bound by 24.3 meV, and its mass is 0.70. None of these numbers for the holes counts as a value, since the crystal would distort, and since in r²SCAN another valley at a point near k = (0.28, 0, −0.08), or a flat stretch of the band, lies within 0.05 eV of their edge, and the model leaves that out.", "With so narrow a calculated gap, ε∞ and a light band's mass can be far off, and the polarons' values with them.", "The remaining notes are on the crystal's structure and ground state.", "At its size, the gap in r²SCAN is typically 20 to 40% too narrow, by our tests, and can be under half the real one."]}, "run_times": {"this_property": ["r²SCAN DFPT Γ-point phonons, permittivity and Born charges with their ground state (26 atoms, 48 k-points, 144-point k-mesh for the density and further k-points of its own for the field's response): 9.7 min on 16 vCPUs (Intel Xeon).", "r²SCAN single point with band energies, 5 runs (26 atoms, 48 k-points): from 12 s (bands at 8 k-points) to 41 s (bands at 105 k-points) on 16 vCPUs (Intel Xeon), summing to 1.7 min.", "Together these used 3.0 vCPU-hours."]}}